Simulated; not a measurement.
{"formula": "CeMnBr6", "space_group": "P-31m", "property": "Bader charges", "method": {"name": "r²SCAN+U+rVV10 (U = 1.7 eV on Mn), with Bader's analysis of the density", "program": "our DFT code", "known_error": "In our tests on over 100 crystals, our DFT code's and VASP's mean charges of an element differed by 0.01 e in the median, and by about 0.3 e at most, in perchlorates, where our DFT code's match a calculation with all the electrons."}, "notes": ["A Bader charge is not an oxidation state: in a salt it's usually smaller, and in an alloy it also counts how the atoms share the space.", "Our own script averages the atoms' charges, and gives any maximum of the density on a bond between two like atoms of a non-metal or metalloid to those atoms.", "The remaining notes are on the crystal's structure and ground state.", "r²SCAN leaves the 4f electron of trivalent Ce at the Fermi level, which can make an insulator a metal. A partly filled 4f shell has several states in r²SCAN, and a calculation can end in one that is up to 0.1 eV per atom above the lowest.", "In our tests on five chlorides and bromides, the gap in r²SCAN with a U was up to 1.5 eV too narrow.", "r²SCAN+U+rVV10 can choose the wrong magnetic order, or give one to a crystal that really has none."], "caution": "The crystal's structure or ground state is in some doubt; see the notes after the results.", "values": {"mean_charges_e": {"Ce": 2.03, "Mn": 1.33, "Br": -0.56}, "mean_basin_volumes_Å3": {"Ce": 18.8, "Mn": 12.1, "Br": 38.1}}, "structure": {"cell": {"a": 6.645, "c": 6.858}, "sites": [["Ce", "1a", 0, 0, 0], ["Mn", "1b", 0, 0, 0.5], ["Br", "6k", 0.3223, 0, 0.2614]], "relaxed_in": "r²SCAN+U+rVV10 (U = 1.7 eV on Mn)", "starting_structure": "a calculated one from the Alexandria database"}, "ground_state": {"method": "r²SCAN+U+rVV10", "program": "our DFT code", "energy_above_hull_meV_per_atom": 54, "magnetic_order": "ferromagnetic", "kind_of_order_is_decided_in_this_method": false}, "notes_on_the_results": {"notes": ["The remaining notes are on the crystal's structure and ground state.", "The crystal's relaxation began in space group C2/m with 8 atoms in the primitive cell, and ended within 0.03 Å of the higher symmetry of space group P-31m.", "The magnetic order is undecided, since the lowest states are too close to rank with confidence.", "Its Ce comes out tetravalent, with no moment, which is doubtful in a compound without N, O, F or Cl: in our tests Ce was trivalent in all 30 such compounds that had a gap and a measured structure, though most of their formulas ask for that. So the real crystal, if it exists, may have moments on Ce, and then a narrower gap or none, whatever the method's usual error."]}, "run_times": {"this_property": ["Our DFT code, r²SCAN+U+rVV10 single point with Bader charges (8 atoms, 144 k-points, spin-polarised): 36 s on 16 vCPUs (Intel Xeon)."]}}